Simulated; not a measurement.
{"formula": "Ca2Rh4GeSb3", "space_group": "P-4m2", "property": "electric field gradients and quadrupole couplings", "method": {"name": "r²SCAN", "program": "dft", "known_error": "In our tests on 74 crystals, 83 quadrupole couplings of various elements lay typically 10% from the measured ones, and within 25% four times in five, though small ones can be far off."}, "notes": ["The gradients are for atoms at rest. Vzz is the tensor's principal value of largest size. A coupling is the size of eQVzz/h, for the isotope's tabulated quadrupole moment Q (Stone, IAEA, INDC(NDS)-0833, 2021). A site's number counts its element's sites in the structure's order.", "Spin–orbit coupling is left out, which can move the gradients at and beside Sb. In our tests it moved some heavy elements' by next to nothing, and Bi's in Bi₂Se₃ by over half."], "caution": "Some of these results are doubtful; see the notes after them.", "values": {"sites": {"Ca": {"Vzz_1e21_V_per_m2": 0.87, "asymmetry": 0.2, "isotope": "43Ca", "quadrupole_coupling_size_MHz": 0.863, "highest_NQR_line_MHz": 0.184}, "Rh1": {"Vzz_1e21_V_per_m2": -1.4, "asymmetry": 0.0}, "Rh2": {"Vzz_1e21_V_per_m2": -1.17, "asymmetry": 0.0}, "Rh3": {"Vzz_1e21_V_per_m2": 4.02, "asymmetry": 0.77}, "Ge": {"Vzz_1e21_V_per_m2": -8.29, "asymmetry": 0.0, "isotope": "73Ge", "quadrupole_coupling_size_MHz": 39.3, "highest_NQR_line_MHz": 6.55}, "Sb1": {"Vzz_1e21_V_per_m2": -14.2, "asymmetry": 0.0, "Vzz_axis": "along c", "isotope": "121Sb", "quadrupole_coupling_size_MHz": 187, "highest_NQR_line_MHz": 56.0}, "Sb2": {"Vzz_1e21_V_per_m2": -7.72, "asymmetry": 0.11, "Vzz_axis": "along c (towards a neighbouring Rh)", "isotope": "121Sb", "quadrupole_coupling_size_MHz": 101, "highest_NQR_line_MHz": 30.3}}}, "structure": {"cell": {"a": 4.345, "c": 10.765}, "sites": [["Ca", "2g", 0, 0.5, 0.2581], ["Rh", "1a", 0, 0, 0], ["Rh", "1b", 0.5, 0.5, 0], ["Rh", "2g", 0, 0.5, 0.624], ["Ge", "1c", 0.5, 0.5, 0.5], ["Sb", "1d", 0, 0, 0.5], ["Sb", "2g", 0, 0.5, 0.8637]], "relaxed_in": "r²SCAN", "starting_structure": "a calculated one from the Alexandria database"}, "ground_state": {"method": "r²SCAN", "program": "dft", "energy_above_hull_meV_per_atom": 57, "magnetic_order": "none"}, "notes_on_the_results": {"notes": ["By Löwdin's projections, Sb1's p orbital along the axis of Vzz holds 1.27 electrons, and the two across it 1.04 each on average; Sb2's p orbital along the axis of Vzz holds 1.17 electrons, and the two across it 1.16 each on average. These counts move charge from anions to cations, so they compare only between sites with like neighbours, and to about 0.03 electron. In our tests such counts followed large changes of a gradient, but not always those of about 10%.", "At Ca, Rh1, Rh2, Rh3 and Ge, a coarser mesh of k-points may change the gradient by up to a quarter, or by 0.04 × 10²¹ V/m² where it is small."]}, "run_times": {"this_property": ["r²SCAN single point with electric field gradients, 2 runs (10 atoms): 17 s (968 k-points) and 28 s (1,960 k-points) on 16 vCPUs (AMD EPYC).", "r²SCAN single point (10 atoms, 432 k-points): 37 s on 4 vCPUs (AMD EPYC).", "Together these used 14 vCPU-minutes."]}}